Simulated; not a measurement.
{"series": "Responses to fields and strains: AlN with n Ca on cation sites and n Si on cation sites, in a cell of 48 formula units, as a film at +3% strain", "what_changes": "the number n", "about": "These values are gathered from the members' own records, and the series may have further members that aren't given here. A pair of members is compared in the methods that have both. The methods disagree on it if two put it in opposite orders, each by more than any stated margin, and it's otherwise too close to tell if one is within that margin. Signs are counted likewise. A percentage is null where the mean size is within the margin. Agreement between methods doesn't show that they're right.", "quantities": [{"quantity": "the wurtzite phase's static permittivity along c", "methods_and_checks": ["DFT, for one domain at 0 K, from structures that the learned potential PET-MAD proposed. Each functional has its own relaxations. Against measurements, the static permittivity of stress-free cells in r²SCAN+rVV10 had errors of −35 to +15% (9 values) in AlN and its alloys."], "members": [{"member": "n = 0 (Al48N48)", "r²SCAN+rVV10": 9.77, "r²SCAN": 9.76, "PBEsol": 10.56, "LDA": 10.27}, {"member": "n = 4 (Al40Ca4Si4N48)", "r²SCAN+rVV10": 10.47, "r²SCAN": 10.5, "PBEsol": 11.3, "LDA": 11.02}, {"member": "n = 8 (Al32Ca8Si8N48)", "r²SCAN+rVV10": 10.72, "r²SCAN": 10.8, "PBEsol": 11.56, "LDA": 11.24}], "agreement": {"margin": 0.05, "all methods": {"on_each_member's_sign": {"agree": 3, "disagree": 0}, "on_each_pair's_order": {"agree": 3, "disagree": 0}}, "r²SCAN against r²SCAN+rVV10": {"on_each_member's_sign": {"agree": 3, "disagree": 0}, "on_each_pair's_order": {"agree": 3, "disagree": 0}, "mean_difference": 0.0333, "mean_absolute_difference_as_percent_of_the_mean_size": 0.4, "mean_absolute_difference_in_changes_between_members_as_percent_of_their_mean_size": 9.5}, "PBEsol against r²SCAN+rVV10": {"on_each_member's_sign": {"agree": 3, "disagree": 0}, "on_each_pair's_order": {"agree": 3, "disagree": 0}, "mean_difference": 0.82, "mean_absolute_difference_as_percent_of_the_mean_size": 7.9, "mean_absolute_difference_in_changes_between_members_as_percent_of_their_mean_size": 5.3}, "LDA against r²SCAN+rVV10": {"on_each_member's_sign": {"agree": 3, "disagree": 0}, "on_each_pair's_order": {"agree": 3, "disagree": 0}, "mean_difference": 0.523, "mean_absolute_difference_as_percent_of_the_mean_size": 5.1, "mean_absolute_difference_in_changes_between_members_as_percent_of_their_mean_size": 5.3}}}, {"quantity": "the wurtzite phase's e33, in C/m²", "methods_and_checks": ["DFT, for one domain at 0 K, from structures that the learned potential PET-MAD proposed. Each functional has its own relaxations. Against measurements, the constants e of stress-free cells in r²SCAN+rVV10 had errors of −13 to +24% (14 values) in AlN and its alloys."], "members": [{"member": "n = 0 (Al48N48)", "r²SCAN+rVV10": 2.13, "r²SCAN": 2.08, "PBEsol": 2.25, "LDA": 2.32}, {"member": "n = 4 (Al40Ca4Si4N48)", "r²SCAN+rVV10": 2.11, "r²SCAN": 2.06, "PBEsol": 2.24, "LDA": 2.31}, {"member": "n = 8 (Al32Ca8Si8N48)", "r²SCAN+rVV10": 1.69, "r²SCAN": 1.61, "PBEsol": 1.84, "LDA": 1.95}], "agreement": {"margin": 0.015, "all methods": {"on_each_member's_sign": {"agree": 3, "disagree": 0}, "on_each_pair's_order": {"agree": 2, "disagree": 0, "too_close_to_tell": 1}}, "r²SCAN against r²SCAN+rVV10": {"on_each_member's_sign": {"agree": 3, "disagree": 0}, "on_each_pair's_order": {"agree": 3, "disagree": 0}, "mean_difference": -0.06, "mean_absolute_difference_as_percent_of_the_mean_size": 3.0, "mean_absolute_difference_in_changes_between_members_as_percent_of_their_mean_size": 6.8}, "PBEsol against r²SCAN+rVV10": {"on_each_member's_sign": {"agree": 3, "disagree": 0}, "on_each_pair's_order": {"agree": 2, "disagree": 0, "too_close_to_tell": 1}, "mean_difference": 0.133, "mean_absolute_difference_as_percent_of_the_mean_size": 6.7, "mean_absolute_difference_in_changes_between_members_as_percent_of_their_mean_size": 6.8}, "LDA against r²SCAN+rVV10": {"on_each_member's_sign": {"agree": 3, "disagree": 0}, "on_each_pair's_order": {"agree": 2, "disagree": 0, "too_close_to_tell": 1}, "mean_difference": 0.217, "mean_absolute_difference_as_percent_of_the_mean_size": 11.0, "mean_absolute_difference_in_changes_between_members_as_percent_of_their_mean_size": 15.9}}}, {"quantity": "the wurtzite phase's d33 with its plane clamped, in pm/V", "methods_and_checks": ["DFT, for one domain at 0 K, from structures that the learned potential PET-MAD proposed. Each functional has its own relaxations. Against measurements, the constants d of stress-free cells in r²SCAN+rVV10 had errors of −22 to +28% (9 values) in AlN and its alloys."], "members": [{"member": "n = 0 (Al48N48)", "r²SCAN+rVV10": 7.27, "r²SCAN": 7.08, "PBEsol": 8.55, "LDA": 8.44}, {"member": "n = 4 (Al40Ca4Si4N48)", "r²SCAN+rVV10": 8.08, "r²SCAN": 7.89, "PBEsol": 9.51, "LDA": 9.43}, {"member": "n = 8 (Al32Ca8Si8N48)", "r²SCAN+rVV10": 6.79, "r²SCAN": 6.49, "PBEsol": 8.2, "LDA": 8.3}], "agreement": {"margin": 0.05, "all methods": {"on_each_member's_sign": {"agree": 3, "disagree": 0}, "on_each_pair's_order": {"agree": 3, "disagree": 0}}, "r²SCAN against r²SCAN+rVV10": {"on_each_member's_sign": {"agree": 3, "disagree": 0}, "on_each_pair's_order": {"agree": 3, "disagree": 0}, "mean_difference": -0.227, "mean_absolute_difference_as_percent_of_the_mean_size": 3.1, "mean_absolute_difference_in_changes_between_members_as_percent_of_their_mean_size": 8.5}, "PBEsol against r²SCAN+rVV10": {"on_each_member's_sign": {"agree": 3, "disagree": 0}, "on_each_pair's_order": {"agree": 3, "disagree": 0}, "mean_difference": 1.37, "mean_absolute_difference_as_percent_of_the_mean_size": 18.6, "mean_absolute_difference_in_changes_between_members_as_percent_of_their_mean_size": 11.6}, "LDA against r²SCAN+rVV10": {"on_each_member's_sign": {"agree": 3, "disagree": 0}, "on_each_pair's_order": {"agree": 3, "disagree": 0}, "mean_difference": 1.34, "mean_absolute_difference_as_percent_of_the_mean_size": 18.2, "mean_absolute_difference_in_changes_between_members_as_percent_of_their_mean_size": 26.4}}}, {"quantity": "the wurtzite phase's thickness coupling kt², in %", "methods_and_checks": ["DFT, for one domain at 0 K, from structures that the learned potential PET-MAD proposed. Each functional has its own relaxations. Against measurements, the coupling of stress-free cells in r²SCAN+rVV10 had errors of −4 to +94% (7 values) in AlN and its alloys."], "members": [{"member": "n = 0 (Al48N48)", "r²SCAN+rVV10": 15.2, "r²SCAN": 14.6, "PBEsol": 17.1, "LDA": 17.7}, {"member": "n = 4 (Al40Ca4Si4N48)", "r²SCAN+rVV10": 15.5, "r²SCAN": 14.9, "PBEsol": 17.5, "LDA": 18.3}, {"member": "n = 8 (Al32Ca8Si8N48)", "r²SCAN+rVV10": 10.8, "r²SCAN": 9.8, "PBEsol": 12.9, "LDA": 14.0}], "agreement": {"margin": 0.15, "all methods": {"on_each_member's_sign": {"agree": 3, "disagree": 0}, "on_each_pair's_order": {"agree": 3, "disagree": 0}}, "r²SCAN against r²SCAN+rVV10": {"on_each_member's_sign": {"agree": 3, "disagree": 0}, "on_each_pair's_order": {"agree": 3, "disagree": 0}, "mean_difference": -0.733, "mean_absolute_difference_as_percent_of_the_mean_size": 5.3, "mean_absolute_difference_in_changes_between_members_as_percent_of_their_mean_size": 8.5}, "PBEsol against r²SCAN+rVV10": {"on_each_member's_sign": {"agree": 3, "disagree": 0}, "on_each_pair's_order": {"agree": 3, "disagree": 0}, "mean_difference": 2.0, "mean_absolute_difference_as_percent_of_the_mean_size": 14.5, "mean_absolute_difference_in_changes_between_members_as_percent_of_their_mean_size": 4.3}, "LDA against r²SCAN+rVV10": {"on_each_member's_sign": {"agree": 3, "disagree": 0}, "on_each_pair's_order": {"agree": 3, "disagree": 0}, "mean_difference": 2.83, "mean_absolute_difference_as_percent_of_the_mean_size": 20.5, "mean_absolute_difference_in_changes_between_members_as_percent_of_their_mean_size": 14.9}}}, {"quantity": "the wurtzite phase's C33, in GPa", "methods_and_checks": ["DFT, for one domain at 0 K, from structures that the learned potential PET-MAD proposed. Each functional has its own relaxations. Against measurements, the stiffness of stress-free cells in r²SCAN+rVV10 had errors of −16 to +14% (19 values) in AlN and its alloys."], "members": [{"member": "n = 0 (Al48N48)", "r²SCAN+rVV10": 293.0, "r²SCAN": 294.0, "PBEsol": 264.0, "LDA": 275.0}, {"member": "n = 4 (Al40Ca4Si4N48)", "r²SCAN+rVV10": 261.0, "r²SCAN": 262.0, "PBEsol": 235.0, "LDA": 245.0}, {"member": "n = 8 (Al32Ca8Si8N48)", "r²SCAN+rVV10": 249.0, "r²SCAN": 248.0, "PBEsol": 225.0, "LDA": 235.0}], "agreement": {"margin": 1.5, "all methods": {"on_each_member's_sign": {"agree": 3, "disagree": 0}, "on_each_pair's_order": {"agree": 3, "disagree": 0}}, "r²SCAN against r²SCAN+rVV10": {"on_each_member's_sign": {"agree": 3, "disagree": 0}, "on_each_pair's_order": {"agree": 3, "disagree": 0}, "mean_difference": 0.333, "mean_absolute_difference_as_percent_of_the_mean_size": 0.4, "mean_absolute_difference_in_changes_between_members_as_percent_of_their_mean_size": 4.5}, "PBEsol against r²SCAN+rVV10": {"on_each_member's_sign": {"agree": 3, "disagree": 0}, "on_each_pair's_order": {"agree": 3, "disagree": 0}, "mean_difference": -26.3, "mean_absolute_difference_as_percent_of_the_mean_size": 9.8, "mean_absolute_difference_in_changes_between_members_as_percent_of_their_mean_size": 11.4}, "LDA against r²SCAN+rVV10": {"on_each_member's_sign": {"agree": 3, "disagree": 0}, "on_each_pair's_order": {"agree": 3, "disagree": 0}, "mean_difference": -16.0, "mean_absolute_difference_as_percent_of_the_mean_size": 6.0, "mean_absolute_difference_in_changes_between_members_as_percent_of_their_mean_size": 9.1}}}]}